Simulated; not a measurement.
{"formula": "RbH2PO4", "space_group": "P2_1/c", "property": "orbital make-up of the electronic states", "method": {"name": "r²SCAN, with Löwdin's projections of the states", "program": "our DFT code", "known_error": "In our tests on 61 crystals, our DFT code and VASP agreed within 0.05 eV on a centre and 1 point on a share nine times in ten, but another choice of orbitals often changes a share by 10 to 60% of itself, and typically moves a centre by 0.1 eV, or by 0.3 for an early metal's d and 0.7 for a metal's p."}, "notes": ["Our DFT code projects the states on free atoms' orbitals, made orthogonal by Löwdin's method, and our own script averages over energy, so counts and shares are approximate.", "A shell's centre is the mean energy of the middle 80% of its filled states, over all its element's atoms, and its marks are the means around their 10% and 90% points. Its count includes its share of the bonds, so a formally empty shell has one too.", "What a shell has below the lowest energy that is counted, as in the 2s bands of N, O and F, is left out, so its count can be short.", "Energies are from the valence-band top, and states are counted down to −12 eV, or −17 for Rb 4p. A shell may have gaps between its marks, so its centre is a mean and needn't be a level. Weight in a distant band can pull a mark far out, and the centre too.", "The shares of the highest filled and the lowest empty state are means over any states that are degenerate with them. Those within 0.3 eV can differ, since a flatter band nearby can outweigh that state.", "These states are calculated without spin–orbit coupling, which would split Rb 4p.", "The remaining notes are on the crystal's structure and ground state.", "The gap in r²SCAN is typically 20 to 30% too narrow, by our tests."], "caution": "Some of these results are doubtful; see the notes after them.", "values": {"filled_shells": {"Rb 4p": {"electrons_per_atom": 6.0, "centre_eV": -8.11, "lower_mark_eV": -8.2, "upper_mark_eV": -7.9}, "H 1s": {"electrons_per_atom": 0.4, "centre_eV": -7.5, "lower_mark_eV": -9.2, "upper_mark_eV": -4.3}, "P 3p": {"electrons_per_atom": 1.1, "centre_eV": -4.89, "lower_mark_eV": -7.7, "upper_mark_eV": -2.4}, "O 2p": {"electrons_per_atom": 5.1, "centre_eV": -2.58, "lower_mark_eV": -7.1, "upper_mark_eV": -0.3}}, "shares_within_0.3_eV_of_the_valence_band_top_percent": {"O 2p": 98, "the rest": 1}, "shares_within_0.3_eV_of_the_conduction_band_bottom_percent": {"H 1s": 4, "O 2p": 2, "the rest": 93}, "shares_of_the_highest_filled_state_percent": {"O 2p": 98, "the rest": 2}, "shares_of_the_lowest_empty_state_percent": {"H 1s": 4, "O 2p": 1, "the rest": 95}}, "structure": {"cell": {"a": 7.604, "b": 6.19, "c": 9.521, "beta": 108.13}, "sites": [["Rb", "4e", 0.2694, 0.2351, 0.2905], ["H", "2a", 0, 0, 0], ["H", "2c", 0, 0, 0.5], ["H", "4e", 0.3567, 0.7264, 0.3335], ["P", "4e", 0.2365, 0.7458, 0.0188], ["O", "4e", 0.0821, 0.5923, 0.9289], ["O", "4e", 0.1601, 0.5211, 0.5084], ["O", "4e", 0.3254, 0.6689, 0.1751], ["O", "4e", 0.3943, 0.7439, 0.9439]], "relaxed_in": "r²SCAN", "starting_structure": "a calculated one from the Materials Project"}, "ground_state": {"method": "r²SCAN", "program": "our DFT code", "energy_above_hull_meV_per_atom": 9, "magnetic_order": "none"}, "notes_on_the_results": {"notes": ["The highest energy at which Rb 4p holds most of the states is −7.93 eV, with no empty range between that and the next filled states.", "The rest of the states lies in shells that aren't named, such as most elements' outer s, or in no orbital, as between the atoms. At the conduction-band bottom it is so large that the named shells are a poor description. Most metals' empty p shells aren't projected on, so their neighbours' counts and shares take in part of that weight.", "The remaining notes are on the crystal's structure and ground state.", "The crystal lies 9 meV per atom above another structure of this formula, one from the Materials Project in space group Fdd2."]}, "run_times": {"this_property": ["Our DFT code, r²SCAN single point with density of states (32 atoms, 48 k-points, 432-point k-mesh for the density of states): 46 s on 16 vCPUs (AMD EPYC)."]}}